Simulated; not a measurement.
{"formula": "MnCu6Au2", "space_group": "C2/m", "property": "electric field gradients and quadrupole couplings", "method": {"name": "r²SCAN", "program": "dft", "known_error": "These runs use the DFT code's usual PAW data, as the ground state did."}, "notes": ["The gradients are for atoms at rest. Vzz is the tensor's principal value of largest size. A coupling is the size of eQVzz/h, for the isotope's tabulated quadrupole moment Q (Stone, IAEA, INDC(NDS)-0833, 2021). A site's number counts its element's sites in the structure's order.", "Spin–orbit coupling is left out, which can move the gradients at and beside Au. In our tests it moved some heavy elements' by next to nothing, and Bi's in Bi₂Se₃ by over half.", "The gradients are those of the magnetic state, whose order, uneven filling of the orbitals or slight distortion can give a site a gradient or an asymmetry that the structure's symmetry forbids. Where it makes a site's atoms differ, the largest is given. An NQR line leaves out the hyperfine field of that order, which would split it.", "The remaining notes are on the crystal's structure and ground state.", "r²SCAN can give a metal moments that are too large, or that the real one lacks, and can choose the wrong order."], "caution": "Some of these results are doubtful; see the notes after them.", "values": {"sites": {"Mn": {"Vzz_1e21_V_per_m2": 2.01, "asymmetry": 0.01, "isotope": "55Mn", "quadrupole_coupling_size_MHz": 16.0, "highest_NQR_line_MHz": 4.81}, "Cu1": {"Vzz_1e21_V_per_m2": -0.69, "asymmetry": 0.8, "isotope": "63Cu", "quadrupole_coupling_size_MHz": 3.67, "highest_NQR_line_MHz": 2.02}, "Cu2": {"Vzz_1e21_V_per_m2": 0.54, "asymmetry": 0.67, "isotope": "63Cu", "quadrupole_coupling_size_MHz": 2.86, "highest_NQR_line_MHz": 1.54}, "Cu3": {"Vzz_1e21_V_per_m2": 1.28, "asymmetry": 0.25, "isotope": "63Cu", "quadrupole_coupling_size_MHz": 6.82, "highest_NQR_line_MHz": 3.45}, "Au": {"Vzz_1e21_V_per_m2": 5.62, "asymmetry": 0.74, "Vzz_axis": "along b", "isotope": "197Au", "quadrupole_coupling_size_MHz": 74.4, "highest_NQR_line_MHz": 40.5}}}, "structure": {"cell": {"a": 11.308, "b": 3.687, "c": 6.034, "beta": 108.3}, "sites": [["Mn", "2b", 0, 0.5, 0], ["Cu", "4i", 0.1737, 0, 0.9991], ["Cu", "4i", 0.2731, 0, 0.6739], ["Cu", "4i", 0.3795, 0, 0.3208], ["Au", "4i", 0.0593, 0, 0.3318]], "relaxed_in": "r²SCAN", "starting_structure": "a calculated one from the Alexandria database"}, "ground_state": {"method": "r²SCAN", "program": "dft", "energy_above_hull_meV_per_atom": 40, "magnetic_order": "antiferromagnetic"}, "notes_on_the_results": {"notes": ["By Löwdin's projections in the DFT code, Au's d orbitals hold 9.72 electrons, and dxy + dx²−y² − (dxz + dyz)/2 − dz² is 0.00, with z along the axis of Vzz. These counts move charge from anions to cations, so they compare only between sites with like neighbours, and to about 0.03 electron. A positive imbalance makes Vzz more positive, but uneven p orbitals, which aren't counted, often outweigh it.", "The gradient at Au is less sure than the known error says. Those of linear gold(I) were 11 to 38% too small, and those of square-planar gold(III) up to 1.9 mm/s off, most of all where the measured one is near zero.", "At Mn, Cu1, Cu2 and Cu3, a coarser mesh of k-points may change the gradient by up to a quarter, or by 0.04 × 10²¹ V/m² where it is small.", "Where the asymmetry is near 1, Vzz's sign and axis say little."]}, "run_times": {"this_property": ["r²SCAN single point with electric field gradients (18 atoms, 810 k-points, spin-polarised): 4.3 min on 60 vCPUs (Intel Xeon).", "r²SCAN single point with electric field gradients on a coarser k-mesh as a check (18 atoms, 392 k-points, spin-polarised): 2.7 min on 16 vCPUs (Intel Xeon).", "r²SCAN single point (18 atoms, 392 k-points, spin-polarised): 3.1 min on 16 vCPUs (AMD EPYC).", "Together these used 5.9 vCPU-hours."]}}